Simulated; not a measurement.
{"formula": "Cs2NaRhBr6", "space_group": "P-3m1", "property": "Bader charges", "method": {"name": "r²SCAN+rVV10, with Bader's analysis of the density", "program": "our DFT code", "known_error": "In our tests on over 100 crystals, our DFT code's and VASP's mean charges of an element differed by 0.01 e in the median, and by about 0.3 e at most, in perchlorates, where our DFT code's match a calculation with all the electrons."}, "notes": ["A Bader charge is not an oxidation state: in a salt it's usually smaller, and in an alloy it also counts how the atoms share the space.", "Our own script averages the atoms' charges, and gives any maximum of the density on a bond between two like atoms of a non-metal or metalloid to those atoms.", "The remaining notes are on the crystal's structure and ground state.", "In our tests on compounds of Rh, Ir, Pd, Pt or Au with oxygen or a halogen, the gap in r²SCAN+rVV10 was typically 30 to 50% narrower than HSE06's, which may itself be too wide."], "structure": {"cell": {"a": 7.46, "c": 6.652}, "sites": [["Cs", "2d", "1/3", "2/3", 0.2593], ["Na", "1a", 0, 0, 0], ["Rh", "1b", 0, 0, 0.5], ["Br", "6i", 0.1613, 0.8387, 0.7124]], "relaxed_in": "r²SCAN+rVV10", "starting_structure": "a calculated one, made by putting other elements into a structure from the Materials Project or the Crystallography Open Database and relaxing it with the learned potential PET-OMat"}, "values": {"mean_charges_e": {"Cs": 0.86, "Na": 0.86, "Rh": 0.72, "Br": -0.55}, "mean_basin_volumes_Å3": {"Cs": 38.8, "Na": 8.6, "Rh": 14.7, "Br": 36.4}}, "ground_state": {"method": "r²SCAN+rVV10", "program": "our DFT code", "energy_above_hull_meV_per_atom": 5, "magnetic_order": "none"}, "run_times": {"this_property": ["Our DFT code, r²SCAN+rVV10 single point with Bader charges (10 atoms, 150 k-points): 26 s on 4 vCPUs (Intel Xeon)."]}}